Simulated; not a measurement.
{"formula": "LaMg2Al9", "space_group": "R-3m", "property": "optical response and colour of a metal", "method": {"name": "r²SCAN", "program": "dft", "known_error": "In our tests on 21 metals, its reflectance near 633 nm missed the measured one by 4 percentage points in the median, but by 19 to 28 in copper, TiN and AuAl₂, and in an earlier test by 38 in VN."}, "notes": ["The spectrum is that of independent particles, without local fields or spin–orbit coupling. The free electrons' damping isn't calculated, but taken as 0.1 eV. The transitions between bands are smeared by 0.1 eV, and their lifetimes, which would smooth peaks and dips, are left out.", "A reflectance is a flat surface's at normal incidence, and the colour is that of its mirror reflection in daylight. They and ε are means over polarisations. The film is free-standing and has that mean ε, and the sunlight is AM1.5G. The sphere is far smaller than the wavelength, and a value for a range is a mean over photon energy.", "r²SCAN misplaces the f levels of La, so the transitions from or to them are unreliable.", "The lowest plasmon is taken as the first energy at which ε₁ rises through zero with an ε₂ under 2, or under 5 if that zero is sharp. The strongest peak of energy loss can lie far higher. Over 8 eV ε₁ often grazes zero, so the plasmon can be many eV wide, and another zero could have counted. Its energy hasn't been tested against measurement."], "values": {"unscreened_plasma_energy_of_free_electrons_eV": 5.71, "polarisation_of_plasmon_and_onset": "none, as they are those of the mean ε", "lowest_plasmon_eV": 14.06, "interband_onset_eV": null, "reflectance_percent": {"450 nm": 76, "550 nm": 76, "633 nm": 76, "650 nm": 76}, "permittivity_at_633_nm": {"ε1": -23, "ε2": 29}, "interband_ε2": {"0.5 eV": 134, "0.75 eV": 109, "1 eV": 75, "1.25 eV": 52, "1.5 eV": 42, "2 eV": 28, "3 eV": 13, "5 eV": 3.3}, "plasmonic_quality_−ε1/ε2_at_633_nm": 0.8, "colour_CIELAB": {"L*": 90, "a*": 0, "b*": 0, "C*": 0}, "sunlight_absorbed_by_an_opaque_piece_percent": 22, "daylight_through_a_10_nm_film_percent": 12, "width_of_hyperbolic_range_eV": 0.0, "absorption_of_a_small_sphere_in_water_um2_per_um3": {"400 to 700 nm": 7.9, "700 to 1350 nm": 2.1}, "mean_interband_ε2_from_800_to_2500_nm": 79}, "structure": {"cell": {"a": 5.53, "c": 26.062}, "sites": [["La", "3a", 0, 0, 0], ["Mg", "6c", 0, 0, 0.1443], ["Al", "3b", 0, 0, 0.5], ["Al", "6c", 0, 0, 0.3349], ["Al", "18h", 0.1644, 0.8356, 0.2487]], "relaxed_in": "r²SCAN", "starting_structure": "a calculated one from the Alexandria database"}, "ground_state": {"method": "r²SCAN", "program": "dft", "energy_above_hull_meV_per_atom": 22, "magnetic_order": "none"}, "notes_on_the_results": {"notes": ["The free electrons' plasma energy is 5.71 eV (5.7 across c and 5.8 along c). With the transitions between bands, the lowest plasmon lies at 14.06 eV, where the mean ε₁ rises through zero and ε₂, with the free electrons' part, is 0.08.", "The mean ε₂ of the transitions between bands is already over 1 at 0.3 eV, the lowest energy that is looked at, so no onset is given. A clear window, in which it stays under 1 just above the plasmon, is looked for only where the plasmon lies under 5 eV.", "At 633 nm, depending on the polarisation, it reflects 74% across c and 79% along c, a contrast of 5 points.", "The absorption of a small sphere of it in water has no strong, clear peak between 0.5 and 5 eV, but rises to 67 μm² per μm³ by 5 eV. The sphere's plasmon needs ε₁ near −3.5 and a small ε₂."]}, "run_times": {"this_property": ["r²SCAN single point with independent-particle optics (12 atoms, 256 k-points, 111 bands, k·p interpolation between the k-points): 70 s on 4 vCPUs (AMD EPYC)."]}}